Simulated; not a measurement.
{"formula": "Sr2Mg6Au3", "space_group": "P-62m", "property": "Bader charges", "method": {"name": "r²SCAN, with Bader's analysis of the density", "program": "our DFT code", "known_error": "In our tests on over 100 crystals, our DFT code's and VASP's mean charges of an element differed by 0.01 e in the median, and by about 0.3 e at most, in perchlorates, where our DFT code's match a calculation with all the electrons."}, "notes": ["Sites are numbered by element in the order of the structure's list, and are given only where an element's atoms differ by 0.05 e or more.", "A Bader charge is not an oxidation state: in a salt it's usually smaller, and in an alloy it also counts how the atoms share the space.", "Our own script averages the atoms' charges, and gives any maximum of the density on a bond between two like atoms of a non-metal or metalloid to those atoms.", "Electrons between the atoms, as in an electride, count as an atom's unless the density has a maximum there.", "The values leave out spin–orbit coupling."], "structure": {"cell": {"a": 8.466, "c": 4.455}, "sites": [["Sr", "2c", "1/3", "2/3", 0], ["Mg", "3f", 0.2056, 0, 0], ["Mg", "3g", 0.7052, 0, 0.5], ["Au", "3g", 0.3803, 0, 0.5]], "relaxed_in": "r²SCAN", "starting_structure": "a calculated one from the Alexandria database"}, "values": {"mean_charges_e": {"Sr": 1.39, "Mg": 0.94, "Au": -2.81}, "charges_of_unlike_sites_e": {"Mg1": 0.63, "Mg2": 1.25}, "mean_basin_volumes_Å3": {"Sr": 21.1, "Mg": 14.1, "Au": 49.8}}, "ground_state": {"method": "r²SCAN", "program": "our DFT code", "energy_above_hull_meV_per_atom": 100, "magnetic_order": "none"}, "run_times": {"this_property": ["Our DFT code, r²SCAN single point with Bader charges (11 atoms, 396 k-points): 45 s on 4 vCPUs (Intel Xeon)."]}}